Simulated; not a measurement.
{"formula": "K3TlSc2O6", "space_group": "C2/m", "property": "electric field gradients and quadrupole couplings", "method": {"name": "r²SCAN", "program": "dft", "known_error": "In our tests on 74 crystals, 83 quadrupole couplings of various elements lay typically 10% from the measured ones, and within 25% four times in five, though small ones can be far off."}, "notes": ["The gradients are for atoms at rest. Vzz is the tensor's principal value of largest size. A coupling is the size of eQVzz/h, for the isotope's tabulated quadrupole moment Q (Stone, IAEA, INDC(NDS)-0833, 2021). A site's number counts its element's sites in the structure's order.", "Spin–orbit coupling is left out, which can move the gradients at and beside Tl. In our tests it moved some heavy elements' by next to nothing, and Bi's in Bi₂Se₃ by over half.", "We haven't compared a gradient at Tl with measurement, so the known error doesn't cover it.", "The remaining notes are on the crystal's structure and ground state.", "The gap in r²SCAN is typically 20 to 30% too narrow, by our tests."], "values": {"sites": {"K1": {"Vzz_1e21_V_per_m2": -5.61, "asymmetry": 0.12, "isotope": "39K", "quadrupole_coupling_size_MHz": 8.17, "highest_NQR_line_MHz": 4.1}, "K2": {"Vzz_1e21_V_per_m2": -5.45, "asymmetry": 0.03, "isotope": "39K", "quadrupole_coupling_size_MHz": 7.95, "highest_NQR_line_MHz": 3.98}, "Tl": {"Vzz_1e21_V_per_m2": 13.9, "asymmetry": 0.05}, "Sc": {"Vzz_1e21_V_per_m2": 2.11, "asymmetry": 0.01, "Vzz_axis": "at 58° to its shortest bond (to O)", "isotope": "45Sc", "quadrupole_coupling_size_MHz": 11.2, "highest_NQR_line_MHz": 2.4}, "O1": {"Vzz_1e21_V_per_m2": 5.09, "asymmetry": 0.14, "isotope": "17O", "quadrupole_coupling_size_MHz": 3.15, "highest_NQR_line_MHz": 0.941}, "O2": {"Vzz_1e21_V_per_m2": 4.98, "asymmetry": 0.13, "isotope": "17O", "quadrupole_coupling_size_MHz": 3.08, "highest_NQR_line_MHz": 0.922}}}, "structure": {"cell": {"a": 5.69, "b": 9.857, "c": 6.42, "beta": 107.17}, "sites": [["K", "2a", 0, 0, 0], ["K", "4g", 0, 0.3363, 0], ["Tl", "2d", 0, 0.5, 0.5], ["Sc", "4h", 0, 0.1669, 0.5], ["O", "4i", 0.2073, 0, 0.6844], ["O", "8j", 0.2391, 0.3226, 0.6853]], "relaxed_in": "r²SCAN", "starting_structure": "a calculated one from the Alexandria database"}, "ground_state": {"method": "r²SCAN", "program": "dft", "energy_above_hull_meV_per_atom": 30, "magnetic_order": "none"}, "run_times": {"this_property": ["r²SCAN single point with electric field gradients (12 atoms, 245 k-points): 23 s on 4 vCPUs (Intel Xeon)."]}}